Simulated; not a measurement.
{"material": "A free film of cubic (fluorite, Fm-3m) CeO2 with (111) faces, 6 layers of cations thick, in a 1×2 cell, at its crystal's own lattice, bare, doped with 1 × (1 Hf for Ce) in the cell", "series": ["A free film of cubic (fluorite, Fm-3m) CeO2 with (111) faces, 6 layers of cations thick, in a 1×2 cell, at its crystal's own lattice, bare, doped with 1 × (a dopant's neutral group) in the cell. What changes is the dopant."], "method": "Plane-wave PAW DFT in VASP 6.6.1, with static nuclei and a 600 eV cutoff, on a neutral periodic film of Ce47HfO96 with 14 Å of vacuum and a dipole correction. It was cut from the crystal's r²SCAN+rVV10 structure (indexed on a cell of 5.427, 5.427 and 5.427 Å at 90.0°, 90.0° and 90.0°), with a face of 7.675 × 15.349 Å at 60.0°. Energies are on a 1×1 k-mesh that is shifted off Γ. Levels are on a 2×1 one with Γ, which can miss a band's edge, and so are HSE06's energies, as differences from r²SCAN+rVV10's. One-shot HSE06 is HSE06's energy and levels on r²SCAN+rVV10's orbitals, without self-consistency. There is no vibrational energy, substrate or electrode. The cell has 48 cation sites, 8 in each layer, so the dopants aren't dilute. At each depth the learned potential PET-MAD, with an electrostatic term of ours, searched their sites and surroundings, from the undoped film's r²SCAN+rVV10 structure. The dopants stay in the named layers of cations, or for an anion beside them, and anything that only balances their charge may lie about a layer further. The middle is only 2 layers under a face's, so it isn't the bulk. It is both central layers, which dopants may share, so the sign of the vacuum's step there can depend on which the search took. r²SCAN+rVV10 relaxed the lowest few, with every atom free and steps from PET-MAD, and the other functionals' values are single points on the lowest that keeps the phase, or failing that the lowest. For the solution energy the undoped film takes up 1 cation of monoclinic HfO2 and gives off 1 cation of fluorite CeO2. By our own mark, a doped film keeps its phase if the bonds of the half of its cations that lie furthest from the dopants are, as vectors, within 0.16 Å of the undoped film's on average.", "known_errors": ["r²SCAN+rVV10's segregation energies, against 4 estimated from annealed surfaces (Y in ZrO2 and Al2O3, Ca in MgO and Mg in Al2O3): 143% off on average (our mark is 50%), and 3 are too large in size; 4 of 4 have the right sign. This missed our marks. Their trends across dopants, and the solution energies, are unchecked.", "The crystals' ionisation energies in HSE06, one-shot or self-consistent, against 9 from photoemission on oxides and GaN: 7% off on average (our mark is 10%), and 3 are too large in size; the changes between them are 71% off (mark 50%), and 24 of 27 go the right way. This missed our marks.", "A search with twice the effort, from another seed, found a lower form, by over 0.05 eV a cell, in 3 of 35 of the dopants' depths that keep their phase. The largest gain was 1.05 eV a cell, or 70% of their mean solution energy.", "In PBEsol, Quantum ESPRESSO's energies for each area differ from VASP's by 1.1% on average, in 82 of our bare films.", "On average over the 20 of our bare CeO2 films that had both, one-shot HSE06 differs from self-consistent HSE06 by 1.1% in the energy for each area, -0.05 eV (-0.7%) in the ionisation energy and +1.02 eV (+32.1%) in the gap.", "A dopant's own empty level may be further off. One-shot gaps are wider than self-consistent ones by 10% in TiO2, 32% in CeO2, and within 5% of them in our other compounds that had both.", "A doped film often has several nearly tied forms, and which is lowest can change the vacuum's step by 1 eV, or as much as its whole size."], "thickness_at_the_crystal's_density_nm": 1.88, "segregation_energy_eV_per_Hf": {"about": "The film's energy with the dopants there, over that with them in its middle.", "in the top layer": {"r²SCAN+rVV10": 0.167, "r²SCAN": 0.149, "PBEsol": 0.174, "LDA": 0.187, "one-shot HSE06": 0.208, "methods_agree_on_the_sign": "yes"}, "in the second layer": {"r²SCAN+rVV10": -0.036, "r²SCAN": -0.04, "PBEsol": -0.03, "LDA": -0.026, "one-shot HSE06": -0.046, "methods_agree_on_the_sign": "too close to tell"}}, "about_the_edges": "Against the vacuum beside each face. The film's own edges are its last filled and first empty levels, wherever in the film they lie.", "the_undoped_film's_own_edges_eV": {"r²SCAN+rVV10": {"top": {"ionisation_energy": 6.62, "electron_affinity": 4.48}, "bottom": {"ionisation_energy": 6.62, "electron_affinity": 4.48}, "gap": 2.13}, "one-shot HSE06": {"top": {"ionisation_energy": 7.17, "electron_affinity": 2.76}, "bottom": {"ionisation_energy": 7.17, "electron_affinity": 2.76}, "gap": 4.41}}, "about_the_sites": "Coordinations are Hoppe's effective ones, with their weighted bond lengths, and charges are Bader's.", "with_the_dopants": {"in the top layer": {"search": "PET-MAD relaxed 175 starts, of which 0 left the phase, and r²SCAN+rVV10 relaxed 3. Of PET-MAD's starts, 1 came from the forms that like dopants or hosts take. The others ended +0.00 and +0.11 eV from this one.", "r²SCAN+rVV10_change_in_the_bonds_far_from_them_A": 0.0, "that_change_in_each_layer_from_the_top_A": [0.09, 0.03, 0.01, 0.0, 0.0, 0.0], "solution_energy_eV_per_Hf": {"r²SCAN+rVV10": 0.949, "r²SCAN": 0.937, "PBEsol": 0.92, "LDA": 0.983, "one-shot HSE06": 1.015, "methods_agree_on_the_sign": "yes"}, "change_from_the_undoped_film_in_the_top's_vacuum_over_the_bottom's_eV": {"r²SCAN+rVV10": 0.03, "r²SCAN": 0.03, "PBEsol": 0.03, "LDA": 0.03}, "the_film's_own_edges_eV": {"r²SCAN+rVV10": {"top": {"ionisation_energy": 6.45, "electron_affinity": 4.52}, "bottom": {"ionisation_energy": 6.41, "electron_affinity": 4.49}, "gap": 1.93}, "one-shot HSE06": {"top": {"ionisation_energy": 7.04, "electron_affinity": 2.79}, "bottom": {"ionisation_energy": 7.01, "electron_affinity": 2.76}, "gap": 4.25}}, "r²SCAN+rVV10_sites": [{"what": "Hf", "depth_under_the_top_layer_A": 0.11, "coordination": 6.0, "bond_A": 2.161, "bader_charge_e": 2.63}]}, "in the second layer": {"search": "PET-MAD relaxed 175 starts, of which 0 left the phase, and r²SCAN+rVV10 relaxed 1. Of PET-MAD's starts, 1 came from the forms that like dopants or hosts take.", "r²SCAN+rVV10_change_in_the_bonds_far_from_them_A": 0.0, "that_change_in_each_layer_from_the_top_A": [0.03, 0.05, 0.02, 0.01, 0.0, 0.0], "solution_energy_eV_per_Hf": {"r²SCAN+rVV10": 0.745, "r²SCAN": 0.747, "PBEsol": 0.716, "LDA": 0.769, "one-shot HSE06": 0.761, "methods_agree_on_the_sign": "yes"}, "change_from_the_undoped_film_in_the_top's_vacuum_over_the_bottom's_eV": {"r²SCAN+rVV10": 0.0, "r²SCAN": 0.0, "PBEsol": 0.0, "LDA": 0.0}, "the_film's_own_edges_eV": {"r²SCAN+rVV10": {"top": {"ionisation_energy": 6.57, "electron_affinity": 4.49}, "bottom": {"ionisation_energy": 6.57, "electron_affinity": 4.48}, "gap": 2.08}, "one-shot HSE06": {"top": {"ionisation_energy": 7.12, "electron_affinity": 2.76}, "bottom": {"ionisation_energy": 7.12, "electron_affinity": 2.76}, "gap": 4.36}}, "r²SCAN+rVV10_sites": [{"what": "Hf", "depth_under_the_top_layer_A": 3.1, "coordination": 7.9, "bond_A": 2.234, "bader_charge_e": 2.7}]}, "in the middle": {"search": "PET-MAD relaxed 175 starts, of which 0 left the phase, and r²SCAN+rVV10 relaxed 1. Of PET-MAD's starts, 1 came from the forms that like dopants or hosts take.", "r²SCAN+rVV10_change_in_the_bonds_far_from_them_A": 0.01, "that_change_in_each_layer_from_the_top_A": [0.0, 0.01, 0.02, 0.05, 0.02, 0.01], "solution_energy_eV_per_Hf": {"r²SCAN+rVV10": 0.781, "r²SCAN": 0.787, "PBEsol": 0.746, "LDA": 0.796, "one-shot HSE06": 0.808, "methods_agree_on_the_sign": "yes"}, "change_from_the_undoped_film_in_the_top's_vacuum_over_the_bottom's_eV": {"r²SCAN+rVV10": 0.0, "r²SCAN": 0.0, "PBEsol": 0.0, "LDA": 0.0}, "the_film's_own_edges_eV": {"r²SCAN+rVV10": {"top": {"ionisation_energy": 6.59, "electron_affinity": 4.47}, "bottom": {"ionisation_energy": 6.59, "electron_affinity": 4.47}, "gap": 2.12}, "one-shot HSE06": {"top": {"ionisation_energy": 7.14, "electron_affinity": 2.75}, "bottom": {"ionisation_energy": 7.14, "electron_affinity": 2.75}, "gap": 4.39}}, "r²SCAN+rVV10_sites": [{"what": "Hf", "depth_under_the_top_layer_A": 9.35, "coordination": 8.0, "bond_A": 2.241, "bader_charge_e": 2.71}]}}, "r²SCAN+rVV10_structure_with_the_dopants_in_the_second_layer": {"cell_A": [[7.675, 0.0, 0.0], [7.675, 13.293, 0.0], [0.0, 0.0, 31.1]], "fractional_positions": {"O": "0.6663 0.8322 0.7751; 0.1692 0.8322 0.7751; 0.6650 0.0850 0.7748; 0.6708 0.5792 0.7745; 0.6696 0.3342 0.7742; 0.1618 0.3342 0.7742; 0.1680 0.0820 0.7741; 0.1663 0.5837 0.7741; 0.8335 0.9164 0.7257; 0.8327 0.6655 0.7252; 0.3363 0.6655 0.7252; 0.3351 0.9148 0.7251; 0.3340 0.4160 0.7249; 0.8319 0.1676 0.7249; 0.3328 0.1676 0.7248; 0.8339 0.4161 0.7204; 0.0014 0.7486 0.6768; 0.0008 0.9999 0.6767; 0.4994 0.9999 0.6767; 0.5021 0.7479 0.6758; 0.9972 0.4974 0.6756; 0.5079 0.4974 0.6756; 0.9962 0.2538 0.6754; 0.4989 0.2511 0.6752; 0.6776 0.5724 0.6275; 0.1467 0.3380 0.6274; 0.6773 0.3380 0.6274; 0.1677 0.5823 0.6261; 0.6675 0.8328 0.6260; 0.1669 0.8328 0.6260; 0.1665 0.0835 0.6259; 0.6671 0.0829 0.6259; 0.8338 0.4162 0.5777; 0.3360 0.4140 0.5768; 0.3375 0.6651 0.5763; 0.8322 0.6651 0.5763; 0.3322 0.1682 0.5762; 0.8314 0.1682 0.5762; 0.3337 0.9163 0.5757; 0.8339 0.9161 0.5755; 0.0015 0.4989 0.5261; 0.5007 0.4989 0.5261; 0.0018 0.7482 0.5261; 0.4990 0.0004 0.5258; 0.0002 0.0004 0.5258; 0.9998 0.2502 0.5258; 0.5007 0.7493 0.5257; 0.5003 0.2497 0.5256; 0.6680 0.5820 0.4756; 0.1675 0.5825 0.4756; 0.6678 0.8329 0.4756; 0.1664 0.8329 0.4756; 0.1661 0.3332 0.4754; 0.6674 0.3332 0.4754; 0.1668 0.0832 0.4754; 0.6673 0.0827 0.4754; 0.3340 0.9160 0.4253; 0.3340 0.6660 0.4253; 0.8339 0.6660 0.4253; 0.3338 0.1663 0.4251; 0.8337 0.1663 0.4251; 0.3337 0.4162 0.4251; 0.8340 0.9160 0.4251; 0.8337 0.4163 0.4249; 0.5007 0.7493 0.3747; 0.0007 0.7493 0.3747; 0.0006 0.9995 0.3747; 0.5004 0.9995 0.3747; 0.0005 0.4995 0.3746; 0.5004 0.4995 0.3746; 0.5004 0.2496 0.3746; 0.0005 0.2495 0.3746; 0.6673 0.8327 0.3239; 0.1672 0.8327 0.3239; 0.6673 0.0827 0.3239; 0.1672 0.0828 0.3239; 0.6672 0.5828 0.3238; 0.1672 0.5828 0.3238; 0.6671 0.3329 0.3238; 0.1671 0.3329 0.3238; 0.3340 0.9160 0.2749; 0.8339 0.9161 0.2749; 0.3340 0.1661 0.2749; 0.8338 0.1661 0.2749; 0.3339 0.6662 0.2749; 0.8338 0.6662 0.2749; 0.3339 0.4161 0.2748; 0.8338 0.4162 0.2748; 0.5006 0.9994 0.2250; 0.0006 0.9994 0.2250; 0.0006 0.2494 0.2250; 0.0006 0.7495 0.2250; 0.5005 0.7495 0.2250; 0.5006 0.2494 0.2250; 0.0005 0.4995 0.2249; 0.5005 0.4995 0.2249", "Ce": "0.0017 0.7483 0.7507; 0.5007 0.7494 0.7507; 0.4997 0.9995 0.7505; 0.0012 0.9995 0.7505; 0.5004 0.2496 0.7502; 0.9988 0.4989 0.7494; 0.5034 0.4989 0.7494; 0.9982 0.2518 0.7492; 0.8347 0.6639 0.6512; 0.3375 0.6639 0.6512; 0.8339 0.9161 0.6511; 0.3331 0.4169 0.6511; 0.3341 0.9159 0.6510; 0.3298 0.1682 0.6508; 0.8337 0.1682 0.6508; 0.6690 0.5810 0.5515; 0.1644 0.3336 0.5515; 0.6684 0.3336 0.5515; 0.6670 0.8327 0.5509; 0.1675 0.8327 0.5509; 0.6665 0.0835 0.5509; 0.1675 0.5825 0.5509; 0.1668 0.0832 0.5506; 0.5002 0.2498 0.4505; 0.5008 0.7492 0.4505; 0.0007 0.7493 0.4503; 0.0005 0.4992 0.4502; 0.5010 0.4992 0.4502; 0.0003 0.9997 0.4502; 0.5004 0.9997 0.4502; 0.0001 0.2498 0.4502; 0.3339 0.9161 0.3496; 0.8339 0.9161 0.3495; 0.3339 0.1662 0.3495; 0.8337 0.1662 0.3495; 0.3339 0.6661 0.3495; 0.8339 0.6661 0.3495; 0.3339 0.4161 0.3495; 0.8338 0.4162 0.3494; 0.1672 0.0828 0.2495; 0.6672 0.0828 0.2495; 0.6672 0.8328 0.2495; 0.1672 0.8328 0.2495; 0.1671 0.5828 0.2494; 0.6672 0.3328 0.2494; 0.1672 0.3328 0.2494; 0.6671 0.5829 0.2494", "Hf": "0.8340 0.4159 0.6505"}}, "run_times": ["a crystal's r²SCAN+rVV10 relaxation in VASP, with steps from PET-MAD, 2 runs (12 atoms): 352 to 473 s each on 16 vCPUs (AMD EPYC).", "a search of the faces with the learned potential PET-MAD, 4 runs (72 to 144 atoms): 351 to 791 s each on 16 vCPUs (AMD EPYC, Intel Xeon).", "a film's r²SCAN+rVV10 relaxation in VASP, with steps from PET-MAD (72 atoms): 1,569 s on 16 vCPUs (AMD EPYC).", "a film's r²SCAN+rVV10 relaxation in VASP, with steps from PET-MAD, 15 runs (144 atoms): 1,643 to 5,202 s each on 32 vCPUs (AMD EPYC, Intel Xeon).", "a search of the dopants' sites with the learned potential PET-MAD, 6 runs (144 atoms): 185 to 407 s each on 32 vCPUs (AMD EPYC, Intel Xeon).", "a search of the dopants' sites with the learned potential PET-MAD, 3 runs (144 atoms): 26 to 37 s each on 8 vCPUs (AMD EPYC, Intel Xeon).", "a film's single points in VASP, in r²SCAN+rVV10, r²SCAN, PBEsol and the LDA, with Bader's charges by critic2, 4 runs (144 atoms): 7,652 to 9,683 s each on 32 vCPUs (AMD EPYC, Intel Xeon).", "a film's one-shot HSE06 single point in VASP, after one in r²SCAN+rVV10, 4 runs (144 atoms): 6,879 to 16,502 s each on 32 vCPUs (AMD EPYC, Intel Xeon).", "a crystal's single points in VASP, in r²SCAN+rVV10, r²SCAN, PBEsol and the LDA, with Bader's charges by critic2 (24 atoms): 555 s on 8 vCPUs (Intel Xeon).", "a crystal's one-shot HSE06 single point in VASP, after one in r²SCAN+rVV10 (24 atoms): 281 s on 16 vCPUs (AMD EPYC).", "a crystal's single points in VASP, in r²SCAN+rVV10, r²SCAN, PBEsol and the LDA, with Bader's charges by critic2, 2 runs (12 atoms): 176 to 230 s each on 16 vCPUs (AMD EPYC).", "a crystal's one-shot HSE06 single point in VASP, after one in r²SCAN+rVV10, 2 runs (12 atoms): 135 to 158 s each on 8 vCPUs (AMD EPYC)."]}